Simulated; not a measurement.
{"formula": "CsCOF3", "space_group": "P2_1/c", "property": "band gap", "method": {"name": "HSE06, without phonons or spin–orbit coupling, but for the values that name the coupling", "program": "dft"}, "notes": ["HSE06's band edges were sought on its k-mesh, at points where the ground state's bands lie at or near their edges, and where its own levels pointed to a narrower gap. So a place that symmetry doesn't fix is usually taken from those bands, and is only rough.", "Coordinates of k are in the reciprocal axes of the conventional cell."], "values": {"band_gap_eV": 8.01, "gap_type": "indirect", "valence_top_at": "near k = (0.42, 0, −0.28)", "conduction_bottom_at": "Γ", "least_direct_gap_eV": 8.06, "least_direct_gap_at": "Γ", "band_gap_with_spin_orbit_eV": 8.01}, "structure": {"cell": {"a": 5.906, "b": 7.764, "c": 9.513, "beta": 90.67}, "sites": [["Cs", "4e", 0.2289, 0.1567, 0.1811], ["C", "4e", 0.2397, 0.7062, 0.0645], ["O", "4e", 0.0689, 0.7076, 0.5818], ["F", "4e", 0.2659, 0.6282, 0.9324], ["F", "4e", 0.2746, 0.5668, 0.1582], ["F", "4e", 0.4504, 0.703, 0.5797]], "relaxed_in": "r²SCAN", "starting_structure": "a calculated one from the Materials Project"}, "ground_state": {"method": "r²SCAN", "program": "dft", "energy_above_hull_meV_per_atom": 0, "band_gap_eV": 6.92, "magnetic_order": "none"}, "notes_on_the_results": {"notes": ["Spin–orbit coupling doesn't change the gap in r²SCAN on this structure, and so is taken not to change HSE06's."], "on_the_method": {"known_error": "In our tests on 19 crystals other than halides to which it gave over 6 eV, HSE06 missed the measured gap, mostly an edge of absorption, by 0.65 eV on average, and was usually too narrow."}}, "run_times": {"this_property": ["HSE06 single point with band energies (24 atoms, 18 k-points, bands at 7 k-points): 28 s on 16 vCPUs (AMD EPYC).", "r²SCAN+SOC single point with band energies (24 atoms, 24 k-points, with a search for the band edges over many further k-points): 16 s on 16 vCPUs (AMD EPYC).", "Together these used 12 vCPU-minutes.", "Of these, the runs added for a study of the band edges with spin–orbit coupling (methods run: r²SCAN+SOC) used 4.3 vCPU-minutes.", "A calculation may also rest on runs that weren't added for it."]}}